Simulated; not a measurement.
{"formula": "Fe3SnC", "space_group": "Pm-3m", "property": "relaxed structure and formation energy", "method": {"name": "r²SCAN", "program": "dft", "known_error": "On magnetic metals in our tests, it missed measured formation enthalpies by 0.08 eV per atom and volumes by 2% on average."}, "notes": ["A learned potential took the relaxation's first steps, and DFT finished it. No distortion of lower symmetry was looked for, except any that an order of spins or orbitals brings, so the crystal may be unstable against one.", "The values with spin–orbit coupling rest on a further run, with no atom moved and the spins started along c. All the others leave it out.", "The hull is built from a list of measured and predicted phases of these elements, in the same method. Most of those were relaxed by a learned potential and then loosely by DFT, which in a few left the potential's cell as it was.", "In our tests the cohesive energies of 22 transition metals missed by 0.4 eV per atom on average, and a compound carries its elements' errors in proportion.", "The states at the Fermi level are averaged over about 0.1 eV.", "Our list of phases has no other structure of this formula, so none was compared.", "r²SCAN puts the magnetic metals Cr, Fe and Co too low in energy beside many of their compounds, so one that has been made can seem unstable, most of all where that element is among its competing phases. In our tests, the formation energies of CoSb, Co₂P, Zr₂Co, HfCo₂, FeGe, FeSi and Cr₃Si lay about 0.1 to 0.2 eV per atom above measured ones, but those of Pt's alloys with Cr or Fe (CrPt₃, FePt, FePt₃ and Fe₃Pt) lay about as far below. r²SCAN puts grey tin, the reference for Sn, about 0.1 eV per atom too far below white tin, the metal (against the real difference in Mehl et al., arXiv:2010.07168). So a metal's formation energy can be about 0.1 eV too high for each Sn atom, as our fit to measured intermetallics also finds, with a wide scatter. That changes its energy above the hull only where elemental Sn is a competing phase.", "r²SCAN can give a metal moments that are too large, or that the real one lacks, and can choose the wrong order."], "caution": "Some of these results are doubtful; see the notes after them.", "structure": {"cell": {"a": 3.929}, "sites": [["Fe", "3c", 0, 0.5, 0.5], ["Sn", "1a", 0, 0, 0], ["C", "1b", 0.5, 0.5, 0.5]], "relaxed_in": "r²SCAN", "before_relaxation": {"source": "a calculated one from the Materials Project", "space_group": "Pm-3m", "cell": {"a": 3.891}, "sites": [["Fe", "3c", 0, 0.5, 0.5], ["Sn", "1a", 0, 0, 0], ["C", "1b", 0.5, 0.5, 0.5]]}}, "values": {"formation_energy_eV_per_atom": 0.171, "energy_above_hull_meV_per_atom": 171, "cohesive_energy_eV_per_atom": 4.8, "band_gap_eV": 0.0, "states_at_fermi_level_per_eV_per_atom": 0.42, "unenhanced_sommerfeld_coefficient_mJ_per_K2_per_mol_of_atoms": 0.98, "density_g_per_cm3": 8.17, "volume_Å3_per_atom": 12.13, "magnetic_order": "antiferromagnetic", "kind_of_order_is_decided_in_this_method": true, "net_moment_μB_per_formula_unit": 0.0, "formation_energy_with_spin_orbit_eV_per_atom": 0.172, "band_gap_with_spin_orbit_eV": 0.0, "states_at_fermi_level_with_spin_orbit_per_eV_per_atom": 0.42, "dimensions_of_bonding": 3, "is_polar": false, "nearest_neighbours_Å": {"Fe–C": 1.96, "Fe–Sn": 2.78}, "neighbours": {"Fe": "2 C at 1.96 Å (180° apart), 8 Fe at 2.78 Å and 4 Sn at 2.78 Å", "Sn": "12 Fe at 2.78 Å [cuboctahedron]", "C": "6 Fe at 1.96 Å [CFe₆ octahedron]"}, "shortest_distances_of_other_pairs_Å": {"Sn–Sn": 3.93}, "lowest_mixture_of_other_formulas": [{"formula": "Fe", "share_of_atoms": 0.6}, {"formula": "C", "share_of_atoms": 0.2}, {"formula": "Sn", "share_of_atoms": 0.2}], "energy_above_that_mixture_meV_per_atom": 171}, "notes_on_the_results": {"notes": ["The formation energy is relative to ferromagnetic bcc Fe, grey Sn and graphite.", "The relaxed crystal is itself among the listed phases, one from the Materials Project, and the Materials Project or the COD lists a sample in its space group.", "In its magnetic order, a distortion strains the crystal by up to 2.8%, which is averaged out in the structure that is given."]}, "run_times": {"relaxation_and_ground_state": ["r²SCAN single point, 16 runs: from 4 s (5 atoms, 256 k-points, spin-polarised) to 28 s (10 atoms, 7×7×7 k-mesh, spin-polarised, light settings) on 4 vCPUs (AMD EPYC), summing to 3.9 min.", "r²SCAN single point (10 atoms, 9×9×9 k-mesh, spin-polarised): 17 s on 16 vCPUs (AMD EPYC).", "r²SCAN relaxation (5 atoms, 686 k-points, spin-polarised, 7 steps): 25 s on 4 vCPUs (AMD EPYC).", "r²SCAN relaxation (10 atoms, 7×7×7 k-mesh, spin-polarised, 7 steps): 50 s on 16 vCPUs (AMD EPYC).", "r²SCAN single point with band energies (10 atoms, 9×9×9 k-mesh, bands at 189 k-points, spin-polarised): 28 s on 16 vCPUs (AMD EPYC).", "r²SCAN single point with density of states (10 atoms, 196 k-points, 1,568-point k-mesh for the density of states, spin-polarised): 16 s on 16 vCPUs (AMD EPYC).", "r²SCAN+SOC single point with density of states (10 atoms, 196 k-points, 1,568-point k-mesh for the density of states): 3.9 min on 16 vCPUs (AMD EPYC).", "Together these used 1.8 vCPU-hours."]}}